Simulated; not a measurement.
{"formula": "Zr2Nb4Ga3C3", "space_group": "C2/c", "property": "Bader charges", "method": {"name": "r²SCAN, with Bader's analysis of the density", "program": "our DFT code", "known_error": "In our tests on over 100 crystals, our DFT code's and VASP's mean charges of an element differed by 0.01 e in the median, and by about 0.3 e at most, in perchlorates, where our DFT code's match a calculation with all the electrons."}, "notes": ["A Bader charge is not an oxidation state: in a salt it's usually smaller, and in an alloy it also counts how the atoms share the space.", "Our own script averages the atoms' charges, and gives any maximum of the density on a bond between two like atoms of a non-metal or metalloid to those atoms.", "Electrons between the atoms, as in an electride, count as an atom's unless the density has a maximum there."], "values": {"mean_charges_e": {"Zr": 1.62, "Nb": 1.26, "Ga": -0.82, "C": -1.94}, "mean_basin_volumes_Å3": {"Zr": 14.0, "Nb": 13.9, "Ga": 20.6, "C": 12.0}}, "structure": {"cell": {"a": 9.559, "b": 5.517, "c": 14.134, "beta": 103.23}, "sites": [["Zr", "8f", 0.0466, 0.0818, 0.8981], ["Nb", "8f", 0.1119, 0.4112, 0.085], ["Nb", "8f", 0.2239, 0.4192, 0.415], ["Ga", "4e", 0, 0.5194, 0.25], ["Ga", "8f", 0.1994, 0.115, 0.2516], ["C", "4c", 0.25, 0.25, 0], ["C", "8f", 0.0841, 0.2518, 0.5]], "relaxed_in": "r²SCAN", "starting_structure": "a calculated one from the Open Quantum Materials Database"}, "ground_state": {"method": "r²SCAN", "program": "our DFT code", "energy_above_hull_meV_per_atom": 0, "magnetic_order": "none"}, "run_times": {"this_property": ["Our DFT code, r²SCAN single point with Bader charges (24 atoms, 243 k-points): 58 s on 16 vCPUs (Intel Xeon)."]}}